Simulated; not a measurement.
{"formula": "LaTl3", "space_group": "Pm-3m", "property": "orbital make-up of the electronic states", "method": {"name": "r²SCAN, with Löwdin's projections of the states", "program": "our DFT code", "known_error": "In our tests on 61 crystals, our DFT code and VASP agreed within 0.05 eV on a centre and 1 point on a share nine times in ten, but another choice of orbitals often changes a share by 10 to 60% of itself, and typically moves a centre by 0.1 eV, or by 0.3 for an early metal's d and 0.7 for a metal's p."}, "notes": ["Our DFT code projects the states on free atoms' orbitals, made orthogonal by Löwdin's method, and our own script averages over energy, so counts and shares are approximate.", "A shell's centre is the mean energy of the middle 80% of its filled states, over all its element's atoms, and its marks are the means around their 10% and 90% points. Its count includes its share of the bonds, so a formally empty shell has one too.", "Energies are from the Fermi level, and states are counted down to −12 eV, or −17 for La 5d, Tl 6s and Tl 6p. A shell may have gaps between its marks, so its centre is a mean and needn't be a level. Weight in a distant band can pull a mark far out, and the centre too.", "Densities of states are of both spins, and are converged to about 5%, except beside narrow peaks and in dips. Those at the Fermi level are averaged over about 0.1 eV, so beside a steep edge they take in its tail.", "The rest of the states lies in shells that aren't named, such as most elements' outer s, or in no orbital, as between the atoms. Most metals' empty p shells aren't projected on, so their neighbours' counts and shares take in part of that weight.", "The d shell of La is wide enough to take in part of the neighbours' states, so its weight in the filled states and at the Fermi level can be too high.", "The f shell of La is empty in the free atom, so its count is mixed in from other states, and its weight in the filled states and at the Fermi level depends much on the projection.", "These states are calculated without spin–orbit coupling, which would split Tl 6p."], "caution": "The crystal's structure or ground state is in some doubt; see the notes after the results.", "structure": {"cell": {"a": 4.863}, "sites": [["La", "1a", 0, 0, 0], ["Tl", "3c", 0, 0.5, 0.5]], "relaxed_in": "r²SCAN", "starting_structure": "a calculated one from the Materials Project"}, "values": {"filled_shells": {"La 5d": {"electrons_per_atom": 2.3, "centre_eV": -1.95, "lower_mark_eV": -7.1, "upper_mark_eV": -0.2}, "La 4f": {"electrons_per_atom": 0.1, "centre_eV": -1.3, "lower_mark_eV": -5.8, "upper_mark_eV": -0.1}, "Tl 6s": {"electrons_per_atom": 1.4, "centre_eV": -6.11, "lower_mark_eV": -8.4, "upper_mark_eV": -3.6}, "Tl 6p": {"electrons_per_atom": 1.7, "centre_eV": -2.27, "lower_mark_eV": -7.4, "upper_mark_eV": -0.4}}, "states_at_the_fermi_level_per_eV_per_atom": 0.54, "mean_states_per_eV_per_atom_in_ranges_from_the_fermi_level": {"−1.5 to 0 eV": 0.76, "−0.3 to 0 eV": 0.69, "0 to 0.3 eV": 0.35, "0 to 1.5 eV": 0.57}, "shares_at_the_fermi_level_percent": {"Tl 6p": 49, "La 5d": 35, "Tl 6s": 8, "La 4f": 5, "the rest": 3}, "states_at_the_fermi_level_per_eV_per_atom_of_its_element": {"La 5d": 0.75, "La 4f": 0.11, "Tl 6s": 0.059, "Tl 6p": 0.35}}, "ground_state": {"method": "r²SCAN", "program": "our DFT code", "energy_above_hull_meV_per_atom": 0, "magnetic_order": "none"}, "notes_on_the_results": {"notes": ["Within 1.5 eV of the Fermi level the density of states, per eV and atom and averaged over about 0.1 eV, is highest (1.22) at the upper end of that range. Within 1.5 eV of the Fermi level it is lowest (0.29) at +0.20 eV.", "The remaining notes are on the crystal's structure and ground state.", "Learned potentials relaxed some other structures of this formula and put them higher, and DFT didn't calculate them, so one may still be lower.", "Spin–orbit coupling takes the ground state's density of states at the Fermi level from 0.54 to 0.67 per eV per atom."]}, "run_times": {"this_property": ["Our DFT code, r²SCAN single point with density of states (4 atoms, 7×7×7 k-mesh, 14×14×14 k-mesh for the density of states): 10 s on 4 vCPUs (AMD EPYC)."]}}